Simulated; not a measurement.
{"formula": "Zn2In2O5", "space_group": "P6_3/mmc", "property": "elastic stiffness", "method": {"name": "r²SCAN, from the stresses under strains of about 1% with the atoms relaxed, at 0 K", "program": "dft", "known_error": "In our tests of r²SCAN on semiconductors and insulators without moments, the bulk modulus was typically 6% from the measured one (167 crystals), and the shear modulus 4%, mostly too high (57)."}, "notes": ["The constants are the independent ones, in Voigt's notation, with x along a and y in the plane of a and b.", "The first three moduli are a polycrystal's, as Hill's means of Reuss's and Voigt's bounds, and they give the sound speeds and the Debye temperature. The hydrostatic bulk modulus is a single crystal's, in the limit of zero pressure. The minimum conductivity is Cahill's estimate of what vibrations alone would carry in the same solid fully disordered, at high temperature, and isn't the crystal's.", "An elastically stable crystal can still have unstable vibrations.", "The remaining notes are on the crystal's structure and ground state.", "The gap of an oxide of Zn, Cd, In or tetravalent Sn in r²SCAN is often half the real one."], "structure": {"cell": {"a": 3.43, "c": 22.791}, "sites": [["Zn", "4f", "1/3", "2/3", 0.6307], ["In", "2a", 0, 0, 0], ["In", "2c", "1/3", "2/3", 0.25], ["O", "2d", "1/3", "2/3", 0.75], ["O", "4f", "1/3", "2/3", 0.1544], ["O", "4f", "1/3", "2/3", 0.5449]], "relaxed_in": "r²SCAN", "starting_structure": "a calculated one from the Materials Project"}, "values": {"bulk_modulus_GPa": 154, "shear_modulus_GPa": 46.8, "young_modulus_GPa": 127, "poisson_ratio": 0.36, "elastically_stable": true, "elastic_constants_GPa": {"C11": 236, "C12": 162, "C13": 93.8, "C33": 227, "C44": 45.5}, "density_g_per_cm3": 6.3, "hydrostatic_bulk_modulus_GPa": 153, "bulk_modulus_bounds_GPa": [153, 155], "shear_modulus_bounds_GPa": [44.9, 48.7], "universal_anisotropy_index": 0.45, "bulk_over_shear_modulus": 3.29, "young_moduli_along_x_y_z_GPa": [119, 119, 182], "linear_compressibilities_along_x_y_z_per_TPa": [1.83, 1.83, 2.9], "longitudinal_sound_speed_km_per_s": 5.86, "transverse_sound_speed_km_per_s": 2.73, "mean_sound_speed_km_per_s": 3.07, "debye_temperature_K": 390, "minimum_lattice_thermal_conductivity_W_per_m_K": 1.1}, "ground_state": {"method": "r²SCAN", "program": "dft", "energy_above_hull_meV_per_atom": 97, "magnetic_order": "none"}, "notes_on_the_results": {"notes": ["The remaining notes are on the crystal's structure and ground state.", "The crystal's relaxation began in space group P6_3mc with 18 atoms in the primitive cell, and ended within 0.03 Å of the higher symmetry of space group P6_3/mmc."]}, "run_times": {"this_property": ["r²SCAN relaxation in a fixed cell for the elastic constants, 5 runs (18 atoms, 162 k-points): from 8 s (3 steps) to 23 s (5 steps) on 16 vCPUs (AMD EPYC), summing to 76 s."]}}